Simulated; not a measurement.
{"property": "core-level binding energies and their shifts (XPS)", "surface": "amorphous SiO₂ with 4.1 OH per nm²", "species": "benzaldehyde (benzaldehyde), after a reaction on the surface. Its O is bonded to 1 Si of the surface; 1 of its C is bonded to 1 O of the surface. It has gone into one of the slab's bonds. Within the slab 1 Si–O bond opened.", "structure_from": "r²SCAN+rVV10 in our DFT code relaxed it, after a search with a learned potential. That search was for the whole adsorbate and met this product on the way, so other products may lie lower, and the barrier to it wasn't calculated. In that functional it lies at -1.40 eV from the clean slab and the free adsorbate.", "series": ["Core levels of the products of the adsorption of aldehydes and ketones on amorphous SiO₂ with 4.1 OH per nm², changing the groups on the carbonyl", "Core levels of the products of the adsorption of substituted benzenes on amorphous SiO₂ with 4.1 OH per nm², changing the substituent", "Core levels of the products of the adsorption of benzaldehyde on hydroxylated amorphous oxides, changing the oxide", "Core levels of the products of the adsorption of benzaldehyde on the metals, nitrides and oxides that meet in selective deposition, changing the surface", "Core levels of the products of the adsorption of benzaldehyde on amorphous SiO₂, changing how the surface is ended"], "slab": "The slab was cut from a glass that the learned potential PET-MAD-S 1.6 quenched from the melt, and that r²SCAN+rVV10 relaxed to zero stress. Its lower part is held, and the cut bonds there are capped with H or OH. That potential chose which silanols to condense, and annealed the top, and r²SCAN+rVV10 then chose among several forms. Here its cell has 61 O, 29 Si, 18 H and 7 C in all, on 1.45 nm², which makes 0.69 of the added species per nm². This is one patch of 1.5 nm² of one glass, whose sites differ from each other and from other patches'. It has strained small rings, and hollows about 5 Å deep. The clean face is metastable, as a rearranged form of a slab of 101 atoms lies about 1.6 eV lower in r²SCAN+rVV10.", "definition": "A binding energy is the energy that takes one electron out of that atom's core shell, with the other electrons relaxed and the nuclei held, as in the main line of an X-ray photoelectron spectrum (XPS). It counts from the clean face's vacuum level, with the substrate's own lines held where they are on the clean face, as spectra are aligned in practice. A measured spectrum counts from the sample's Fermi level, and so lies several eV lower, so it's the distances between the lines here, the substrate's included, that compare with one. A shift is this line less the other, so that a positive one is a higher binding energy. Its initial-state part is the change in the depth of the shell's Kohn–Sham level without a hole, and its final-state part is the rest, which is negative where the hole is better screened. Satellites, multiplets and vibrations are left out.", "method": "Plane-wave PAW DFT in VASP 6.6.1, in r²SCAN, HSE06 and PBEsol, all on that one structure, with a cutoff of 450 eV, real-space projectors, Gaussian smearing of 0.05 eV, the Γ point, and the Coulomb kernel cut off across the vacuum. The PAW files are O, Si_GW, H and C. Each energy is the difference of two self-consistent total energies, with and without the hole (ΔSCF). The hole is spherical and has no spin, and the rest of the core is frozen. The runs have no spin. The electron leaves the slab. Our own classical correction turns the thin slab, with a hole in every cell, into a thick solid with one hole. It treats the hole as a charge in a layered dielectric (after Komsa and Pasquarello, Phys. Rev. Lett. 110, 095505, 2013), whose permittivity is the slab's own answer to a field in r²SCAN. With a hole the bands' fillings are held, with few or no empty bands, so VASP's warnings of too few bands and of their order are expected. The energy is minimised until a step gains under 3 meV, or for at most 16 steps (twice, if those still gain over 30), in PBEsol from the ground state's orbitals, and then in each other functional from the last one's. That aims at the state which grows out of the ground state, though where the hole pulls an empty level down, electrons can drift into it. Charges are Bader's, from critic2, and count the hole's own. They're only a rough guide to a shift, since a hole makes its atom's basin swell, and the border between two atoms of one element moves easily. So a species' gain of Bader electrons overstates what the hole draws from the slab, most of all where its atom is bonded to the surface. A bond here is a distance within about 0.4 Å of the sum of two covalent radii.", "scale": "The calculation gives only differences, so each functional is made to match one measured line of each element, which no shift depends on: O 1s at 539.9 eV in H2O gas (as given by Ozaki et al., 2016); C 1s at 290.84 eV in CH4 gas (as given by Wang and Chong, 2025); Si 2p3/2 at 107.1 eV in SiH4 gas (our estimate from the 107.3 eV that Ozaki et al., 2016 give for Si 2p, which we take for the doublet's centre).", "known_errors": "Our lab check was on OH, water and small molecules on oxides, half of them on TiO₂. r²SCAN missed 14 measured shifts between two lines of one element in one sample by 0.30 eV on average, or 11% of their mean size (HSE06 by 0.31 eV and PBEsol by 0.29 eV), and by 1.1 at most, and had the right sign in 14 of the 14 of 0.2 eV or more. It missed 4 distances between lines of unlike elements by 0.34 eV on average, or 0.16% (HSE06 by 0.26 eV and PBEsol by 0.53 eV), and by 0.5 at most. That met our own marks. It had no case like this one, with such a species on this sort of substrate, so these values' errors may be larger. On the molecules by which we chose the PAW files, r²SCAN's shifts differed on average from those of all-electron PySCF, whose whole core relaxes, by 0.03 eV for O (2%; 8 molecules; 0.05 eV in the final-state part alone), 0.05 eV for C (1%; 10 molecules; 0.03 eV in the final-state part alone) and 0.18 eV for Si (7%; 6 molecules; 0.11 eV in the final-state part alone). In tests on a few insulators and semiconductors, a line moved by 0.03 eV on average and 0.16 at most with the holes twice as far apart, at the same coverage (21 holes, in PBEsol); by 0.03 eV on average and 0.10 at most with a thicker slab (9 holes, in PBEsol); by 0.01 eV on average and 0.08 at most with a finer k-mesh (15 holes, in PBEsol); by 0.03 eV on average and 0.13 at most with a cutoff of 600 eV and exact projectors (9 holes, in r²SCAN). Between our thin slabs of one compound, the distance of the substrate's own lines from each other varies by up to about 0.4 eV (0.7 in SrTiO₃). No shift of a surface species from a free molecule was checked against measurements, and such a one also has the error of the face's vacuum level. The lines are for this coverage, and include the field of the species in the other cells. In three PBEsol tests outside metals, a quarter of the coverage moved a line by 0.14 to 0.37 eV, or 14 to 27% of the species' change to the vacuum level. A line also depends on its structure: bonds 0.02 Å shorter moved one molecule's Hf 4f by 0.22 eV.", "substrate": {"about": "Its own lines are of a hole on one atom near the clean slab's middle, which is only 5 Å under its outermost atoms, moved by their initial-state shifts to the mean of that element's atoms there.", "binding_energy_eV": {"Si 2p3/2": {"r²SCAN": 108.86, "HSE06": 108.91, "PBEsol": 108.59}, "O 1s": {"r²SCAN": 538.2, "HSE06": 538.17, "PBEsol": 538.16}}, "standard_deviation_of_those_atoms'_levels_in_r²SCAN_eV": {"Si": 0.18, "O": 0.16}, "electronic_permittivity_in_the_slab's_middle_in_r²SCAN": 2.3, "change_of_the_vacuum_level_from_the_clean_face's_in_r²SCAN_eV": -0.45}, "lines": [{"line": "O 1s", "atom": "O1", "which_is": "O in C7H6O, bonded to C, and to Si of the surface", "atoms_like_it_with_itself": 1, "bond_lengths_ang": {"C": [1.43], "surface Si": [1.64]}, "hydrogen_bonds": ["accepted from O, 1.85 Å from the H"], "height_over_the_clean_face's_outermost_heavy_atom_ang": -0.9, "binding_energy_eV": {"r²SCAN": 538.41, "HSE06": 538.42, "PBEsol": 538.45}, "shifts": [{"from": "the substrate's own line", "eV": {"r²SCAN": 0.2, "HSE06": 0.25, "PBEsol": 0.29}, "initial-state_part_in_r²SCAN_eV": 0.51, "final-state_part_in_r²SCAN_eV": -0.31}, {"from": "free benzaldehyde's O bonded to C", "eV": {"r²SCAN": 1.01, "HSE06": 1.02, "PBEsol": 0.95}, "initial-state_part_in_r²SCAN_eV": 1.55, "final-state_part_in_r²SCAN_eV": -0.54}], "in_r²SCAN": {"bader_charge_without_and_with_the_hole_e": [-1.38, -0.8], "species'_gain_of_bader_electrons_with_the_hole": 0.26, "correction_for_the_hole's_images_already_included_eV": 2.28}}, {"line": "C 1s", "atom": "C2", "which_is": "C in C7H6O, bonded to H, O and C, and to O of the surface", "atoms_like_it_with_itself": 1, "bond_lengths_ang": {"H": [1.1], "O": [1.43], "C": [1.5], "surface O": [1.4]}, "height_over_the_clean_face's_outermost_heavy_atom_ang": -1.1, "binding_energy_eV": {"r²SCAN": 294.06, "HSE06": 294.2, "PBEsol": 293.94}, "shifts": [{"from": "free benzaldehyde's C bonded to H, O and C", "eV": {"r²SCAN": 1.03, "HSE06": 0.95, "PBEsol": 0.96}, "initial-state_part_in_r²SCAN_eV": 1.96, "final-state_part_in_r²SCAN_eV": -0.93}], "in_r²SCAN": {"bader_charge_without_and_with_the_hole_e": [1.03, -0.06], "species'_gain_of_bader_electrons_with_the_hole": 0.62, "correction_for_the_hole's_images_already_included_eV": 2.3}}, {"line": "C 1s", "atom": "C3", "which_is": "C in C7H6O, bonded to 3 C", "atoms_like_it_with_itself": 1, "bond_lengths_ang": {"C": [1.39, 1.39, 1.5]}, "height_over_the_clean_face's_outermost_heavy_atom_ang": 0.2, "binding_energy_eV": {"r²SCAN": 290.26, "HSE06": 290.32, "PBEsol": 290.33}, "shifts": [{"from": "free benzaldehyde's C bonded to 3 C", "eV": {"r²SCAN": -0.52, "HSE06": -0.51, "PBEsol": -0.56}, "initial-state_part_in_r²SCAN_eV": 0.32, "final-state_part_in_r²SCAN_eV": -0.84}], "in_r²SCAN": {"bader_charge_without_and_with_the_hole_e": [-0.07, -1.22], "species'_gain_of_bader_electrons_with_the_hole": 0.14, "correction_for_the_hole's_images_already_included_eV": 2.44}}, {"line": "C 1s", "atom": "C4", "which_is": "C in C7H6O, bonded to H and 2 C", "atoms_like_it_with_itself": 5, "bond_lengths_ang": {"H": [1.08], "C": [1.39, 1.39]}, "height_over_the_clean_face's_outermost_heavy_atom_ang": 2.5, "binding_energy_eV": {"r²SCAN": 290.16, "HSE06": 290.22, "PBEsol": 290.19}, "shifts": [{"from": "free benzaldehyde's C bonded to H and 2 C (the mean of 5 such atoms, at 290.73 eV in r²SCAN, which lie from 290.63 to 290.79)", "eV": {"r²SCAN": -0.57, "HSE06": -0.55, "PBEsol": -0.63}, "initial-state_part_in_r²SCAN_eV": 0.07, "final-state_part_in_r²SCAN_eV": -0.64}], "in_r²SCAN": {"bader_charge_without_and_with_the_hole_e": [0.04, -1.22], "species'_gain_of_bader_electrons_with_the_hole": 0.11, "range_of_the_like_atoms'_initial-state_shifts_from_this_one_eV": [-0.03, 0.1], "correction_for_the_hole's_images_already_included_eV": 2.53}}, {"line": "O 1s", "atom": "O5", "which_is": "surface O bonded to Si, and to C of the species", "atoms_like_it_with_itself": 1, "bond_lengths_ang": {"Si": [1.63], "species C": [1.4]}, "height_over_the_clean_face's_outermost_heavy_atom_ang": -2.2, "binding_energy_eV": {"r²SCAN": 538.12, "HSE06": 538.11, "PBEsol": 538.13}, "shifts": [{"from": "the substrate's own line", "eV": {"r²SCAN": -0.09, "HSE06": -0.06, "PBEsol": -0.03}, "initial-state_part_in_r²SCAN_eV": 0.21, "final-state_part_in_r²SCAN_eV": -0.3}], "in_r²SCAN": {"bader_charge_without_and_with_the_hole_e": [-1.39, -0.79], "correction_for_the_hole's_images_already_included_eV": 2.23}}, {"line": "Si 2p3/2", "atom": "Si6", "which_is": "surface Si bonded to 3 O, and to O of the species", "atoms_like_it_with_itself": 1, "bond_lengths_ang": {"O": [1.59, 1.6, 1.64], "species O": [1.64]}, "height_over_the_clean_face's_outermost_heavy_atom_ang": -1.3, "binding_energy_eV": {"r²SCAN": 108.94, "HSE06": 109.0, "PBEsol": 108.7}, "shifts": [{"from": "the substrate's own line", "eV": {"r²SCAN": 0.08, "HSE06": 0.08, "PBEsol": 0.11}, "initial-state_part_in_r²SCAN_eV": -0.03, "final-state_part_in_r²SCAN_eV": 0.11}], "in_r²SCAN": {"bader_charge_without_and_with_the_hole_e": [3.22, 3.48], "correction_for_the_hole's_images_already_included_eV": 2.26}}], "agreement_of_the_functionals": {"shifts_whose_sign_they_agree_on": 5, "shifts_whose_sign_they_disagree_on": 0, "other_shifts_within_0.1_eV_of_zero_in_one_or_more": 2, "their_mean_span": "0.06 eV, or 13% of the shifts' mean size"}, "clean_face's_top_atoms'_binding_energies_in_r²SCAN_eV": ["O bonded to H and Si, 0.0 Å deep: 537.80", "O bonded to H and Si, 0.4 Å deep: 538.92", "Si bonded to 4 O, 1.7 Å deep: 108.88", "O bonded to 2 Si, 2.8 Å deep: 538.15"], "structure": {"about": "In Å, with z along the outward normal. The atoms with lines are numbered, and the rest of the species and the slab's nearest atoms follow.", "cell_ang": [[12.048, 0.0, 0.0], [-0.184, 12.041, 0.0], [0.0, 0.0, 24.0]], "atoms": ["O1 0.00 0.00 0.00", "C2 1.18 -0.81 -0.13", "C3 1.38 -1.59 1.13", "C4 1.81 -3.11 3.42", "O5 0.97 -1.64 -1.24", "Si6 0.07 1.60 -0.33", "C 2.57 -1.47 1.83", "C 2.79 -2.23 2.97", "C 0.61 -3.22 2.72", "C 0.39 -2.47 1.58", "H 2.04 -0.15 -0.31", "H 3.34 -0.80 1.47", "H 3.73 -2.14 3.51", "H 1.99 -3.71 4.30", "H -0.16 -3.90 3.07", "H -0.54 -2.57 1.04", "O -1.40 2.18 -0.12", "O 0.66 1.83 -1.80", "Si 1.97 -1.83 -2.52", "O 1.15 2.36 0.65", "H -1.56 -0.97 -0.22", "H 1.08 2.19 1.59", "H -2.43 -3.48 -0.24", "O -2.43 -1.41 -0.28", "O 2.71 -0.42 -2.81", "O 1.12 -2.24 -3.82", "O 3.05 -3.00 -2.21", "O -2.40 -4.39 0.07", "O 0.13 -4.89 -0.55", "O 4.77 -2.64 -0.34", "O -1.34 -1.55 -3.19", "Si 0.51 2.34 -3.32", "Si -2.97 2.41 -0.48", "O 2.61 -4.30 0.07", "Si -0.44 -2.57 -4.05", "H 1.65 4.43 0.46", "Si -1.38 -5.48 -0.53", "Si 3.76 -3.75 -0.94", "Si 4.17 0.19 -3.09", "O -2.00 0.94 -3.11"]}, "run_times": ["the ground state of a slab in VASP, in PBEsol and then r²SCAN and then HSE06, with its answer to a field (115 atoms): 820 s on 16 vCPUs (AMD EPYC).", "a core hole of a slab in VASP, in PBEsol and then r²SCAN and then HSE06, 6 runs (115 atoms): 408 to 889 s each on 16 vCPUs (AMD EPYC)."]}